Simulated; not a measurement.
{"material": "amorphous SiO₂/largely crystalline HfO₂ with an oxide layer of 75% Yb and 25% Ti", "family": "dipole layers between amorphous silica and largely crystalline hafnia", "design": {"dopant": "Ti", "codopant": "Yb", "share": 75}, "added_cations_1e14_per_cm2": {"Ti": 1.81, "Yb": 5.44}, "method": "Learned potentials made this structure. NEP89 quenched the two films, and PET-MAD relaxed them, and then, with every mass set to 25 u, melted the middle of the stack at 5000 K, held it at 3200 K for 4.5 ps, cooled it to 1400 K in 9 ps and then to 100 K, and relaxed it. r²SCAN in VASP at 420 eV (PAW, Γ point, dipole correction) then relaxed it for up to 12 steps, towards 0.12 eV/Å. Atoms tagged 0 stayed where the potentials put them, and those tagged 2 moved as one body. A threshold shift is the vacuum step of a blank, which is the same stack with a layer of HfO₂, less this stack's. The learned potential is poor for open 4f shells, so it melted Lu in place of Yb, and only the DFT relaxation tells the two apart. There Yb is trivalent, with its 4f electrons held in the core, so their levels are left out of the gap. Our DFT code has no PAW file of Eu, Gd or Yb with 4f in the core, so VASP calculated these cells. The undoped ones are our DFT code's.", "check_against_measurements": "This method missed its check: for six elements, differences between mean shifts were 0.32 V off, where 0.25 was allowed and predicting no change gives 0.44. That supports a large change's direction, and not its size. The other quantities are unchecked. Measured with Ti alone, in other stacks: about +0.25 V for 1 nm of its oxide (Maeng et al., Applied Physics Letters 96, 082905, 2010). No measured shift was compared for Yb.", "limits": "There is no silicon channel, gate metal or fixed charge, and the layer was put at the interface by hand. The potentials have no explicit long-range electrostatics. PET-MAD's energies favour large dipoles more than r²SCAN's do, so it probably exaggerates differences between layers. The slab's free faces can set its gap. The melt's height is fixed by an assumed volume for each oxide, which the added thickness mostly repeats.", "note": "This is one small glass. Its step scatters from glass to glass by 0.6 to 1.2 V, depending on the layer, so only the mean of many is a prediction. A state's shares are of its weight inside VASP's PAW spheres, and another division would give other shares.", "zero_of_the_shifts": "The blank only adds HfO₂ to HfO₂, which should shift nothing, yet its vacuum step lies 0.26 ± 0.05 V from that of the stack with no layer, for an unknown cause. So the zero of these shifts is unsure by about that much, and those from the blank were mostly more negative than the measured ones. This layer's mean shift is negative from the blank and positive from the stack with no layer, so the calculation doesn't show which way it moves a threshold.", "threshold_shift_of_all_cells_V": {"mean": -0.137, "standard_error": 0.068, "cells": 126, "mean_from_the_stack_with_no_layer": 0.123}, "r2SCAN": {"vacuum_step_hafnia_less_silica_eV": -0.971, "slab_gap_eV": 2.914, "highest_filled_state_shares": {"O": 0.93, "Si": 0.0, "Hf": 0.06, "Yb": 0.0, "Ti": 0.01}, "lowest_empty_state_shares": {"O": 0.09, "Si": 0.02, "Hf": 0.0, "Yb": 0.01, "Ti": 0.89}, "threshold_shift_V": -0.731, "largest_force_left_eV_per_angstrom": 0.183, "dopants": {"Ti": {"effective_coordination_number": 3.54, "oxygen_bond_angstrom": 1.825, "share_of_its_oxygens_on_Si": 0.38, "share_of_its_oxygens_on_Hf": 0.62}, "Yb": {"effective_coordination_number": 5.5, "oxygen_bond_angstrom": 2.236, "share_of_its_oxygens_on_Si": 0.54, "share_of_its_oxygens_on_Hf": 0.61}}, "Si_O_Si_bridges": 39, "oxygens_on_one_Si": 18, "O_O_bonds": 0}, "structure_from_the_learned_potentials": {"cell_angstrom": [10.5, 10.5, 29.0], "elements": "O O O O O Si Si Si Si O Si Si O O O O O O O O Si Si O O Si Si O O O O Si O O Si Si O O Si O O Si Si Si Si O Si O O O O O O Si Si O O O Si O O O O O Si O O O O O Si O O Hf O Hf Hf Hf Hf O O O O O O O O O O O Hf O O O O O O O O O O O O O O Hf Hf Hf O O O O O Hf Hf Hf O O O O O Hf Hf Hf Hf Hf Hf O Hf O Hf Hf O O O O O Hf Hf O O Hf O O O O O O O Yb O O Yb O Ti Yb O O Yb O Yb O O Ti Yb O", "tags": "011010011110010011100101011000111100001111111011100001110000000000111001221111211121211221222121121212211212212121211212122122221122111121222112111111111111111111111", "positions_angstrom": [[1.5, 6.109, 8.649], [8.006, 1.079, 15.398], [9.229, 4.37, 13.486], [9.453, 1.032, 5.322], [5.558, 0.442, 14.739], [4.208, 8.184, 6.328], [9.647, 2.476, 6.117], [7.08, 10.349, 14.758], [2.13, 7.142, 11.044], [2.774, 8.637, 11.188], [7.985, 4.783, 9.511], [3.072, 6.487, 8.516], [7.533, 4.379, 8.019], [3.958, 8.866, 13.429], [8.498, 3.562, 5.704], [2.8, 2.696, 7.642], [2.232, 1.648, 10.012], [0.768, 3.129, 12.05], [5.34, 7.6, 11.582], [9.347, 2.106, 7.68], [7.524, 4.675, 6.432], [7.715, 1.952, 16.772], [7.769, 8.031, 7.761], [4.772, 10.251, 11.351], [6.704, 9.218, 7.791], [0.056, 6.652, 9.015], [7.961, 9.849, 13.544], [3.265, 4.152, 5.557], [8.193, 6.123, 6.048], [9.105, 8.671, 5.521], [1.996, 2.04, 11.628], [4.349, 8.498, 15.88], [6.576, 1.303, 10.397], [3.52, 7.859, 14.646], [9.963, 10.041, 5.834], [0.976, 9.902, 5.314], [5.645, 8.907, 6.606], [2.952, 1.328, 8.506], [6.541, 1.187, 17.625], [3.904, 3.973, 19.164], [6.329, 6.326, 11.592], [4.241, 8.785, 11.831], [0.209, 3.652, 13.523], [8.108, 1.813, 10.75], [9.384, 5.621, 9.458], [2.338, 2.895, 6.085], [7.098, 5.828, 15.16], [3.362, 6.52, 10.085], [6.813, 5.747, 10.155], [3.351, 7.867, 7.681], [0.69, 3.065, 5.953], [9.98, 10.101, 7.456], [4.397, 5.188, 6.195], [5.481, 0.21, 9.935], [5.996, 9.308, 9.266], [1.953, 7.938, 15.082], [5.934, 4.643, 5.992], [2.359, 10.478, 5.93], [3.961, 5.355, 7.764], [3.424, 9.337, 5.508], [2.252, 0.192, 7.562], [2.692, 1.472, 5.335], [4.458, 0.77, 8.77], [8.807, 7.499, 6.654], [10.143, 7.243, 7.517], [4.354, 6.725, 5.58], [9.067, 0.81, 9.833], [8.149, 3.408, 10.342], [8.642, 1.67, 12.231], [9.003, 0.622, 8.238], [7.481, 0.161, 7.808], [7.711, 6.631, 12.456], [3.981, 5.1, 23.257], [5.131, 3.349, 23.682], [7.358, 8.49, 19.366], [3.765, 3.736, 16.994], [0.227, 8.601, 19.377], [3.723, 8.552, 19.613], [10.381, 3.359, 23.686], [1.232, 10.271, 20.039], [1.937, 2.97, 17.521], [1.574, 3.199, 20.069], [2.689, 3.357, 23.632], [7.375, 3.458, 16.327], [5.451, 5.1, 21.868], [3.838, 3.214, 15.04], [7.917, 4.89, 18.77], [5.45, 8.602, 21.865], [10.377, 10.358, 23.68], [1.577, 9.613, 16.418], [7.936, 10.356, 23.631], [7.978, 8.606, 21.674], [5.452, 1.603, 21.863], [6.257, 3.266, 20.041], [2.686, 10.354, 23.628], [10.143, 4.344, 16.531], [3.35, 2.762, 12.248], [2.73, 1.609, 21.673], [0.076, 2.318, 14.556], [2.728, 8.607, 21.668], [2.825, 9.125, 17.989], [5.128, 10.352, 23.678], [5.126, 6.85, 23.68], [4.102, 1.757, 17.936], [9.021, 8.518, 16.522], [1.316, 10.358, 22.155], [2.282, 1.478, 19.187], [7.979, 5.104, 21.676], [10.377, 6.855, 23.682], [0.452, 8.085, 17.448], [7.934, 6.859, 23.631], [9.106, 1.968, 17.588], [6.57, 3.353, 22.156], [5.605, 1.433, 19.473], [1.32, 3.359, 22.157], [2.531, 5.417, 17.314], [6.562, 6.79, 20.12], [7.981, 1.608, 21.675], [6.695, 10.34, 20.055], [7.938, 3.356, 23.633], [2.235, 5.16, 19.373], [3.979, 8.602, 23.254], [9.229, 8.605, 23.259], [8.335, 5.186, 16.787], [6.566, 6.852, 22.156], [9.232, 5.105, 23.26], [2.685, 6.857, 23.624], [3.984, 1.602, 23.256], [1.535, 7.14, 19.99], [0.259, 2.4, 16.633], [6.567, 10.354, 22.156], [0.2, 8.607, 21.869], [1.334, 4.596, 14.248], [5.391, 5.157, 17.371], [0.142, 5.099, 19.084], [8.962, 9.358, 18.439], [9.233, 1.608, 23.26], [5.596, 5.124, 19.368], [0.202, 1.611, 21.869], [2.73, 5.102, 21.671], [1.314, 6.856, 22.153], [7.646, 7.203, 17.544], [3.998, 6.524, 19.565], [0.2, 5.106, 21.867], [2.265, 6.268, 12.365], [4.084, 6.344, 14.653], [5.818, 5.075, 12.578], [5.474, 8.654, 18.406], [4.774, 10.346, 16.808], [2.934, 0.316, 15.606], [7.062, 9.164, 15.926], [1.013, 6.029, 15.885], [9.231, 7.252, 19.893], [7.571, 5.214, 13.544], [9.76, 0.516, 13.543], [9.487, 6.732, 15.778], [3.995, 0.202, 19.829], [5.768, 7.085, 16.443], [10.255, 9.84, 15.468], [3.451, 4.736, 13.301], [1.741, 0.795, 12.655], [0.602, 7.407, 10.401], [9.186, 5.432, 19.959], [3.698, 1.266, 13.891], [1.051, 0.692, 17.641]]}, "structure_after_r2SCAN": {"cell_angstrom": [10.5, 10.5, 29.0], "elements": "O O O O O Si Si Si Si O Si Si O O O O O O O O Si Si O O Si Si O O O O Si O O Si Si O O Si O O Si Si Si Si O Si O O O O O O Si Si O O O Si O O O O O Si O O O O O Si O O Hf O Hf Hf Hf Hf O O O O O O O O O O O Hf O O O O O O O O O O O O O O Hf Hf Hf O O O O O Hf Hf Hf O O O O O Hf Hf Hf Hf Hf Hf O Hf O Hf Hf O O O O O Hf Hf O O Hf O O O O O O O Yb O O Yb O Ti Yb O O Yb O Yb O O Ti Yb O", "tags": "011010011110010011100101011000111100001111111011100001110000000000111001221111211121211221222121121212211212212121211212122122221122111121222112111111111111111111111", "positions_angstrom": [[1.5, 6.109, 8.649], [8.127, 0.992, 15.143], [9.314, 4.389, 13.366], [9.453, 1.032, 5.322], [5.671, 0.378, 14.496], [4.208, 8.184, 6.328], [9.647, 2.476, 6.117], [7.189, 10.271, 14.498], [2.148, 7.174, 11.017], [2.805, 8.676, 11.043], [7.993, 4.809, 9.492], [3.072, 6.487, 8.516], [7.533, 4.379, 8.019], [3.975, 8.853, 13.296], [8.498, 3.562, 5.704], [2.8, 2.696, 7.642], [2.189, 1.62, 9.948], [0.769, 3.126, 11.904], [5.379, 7.646, 11.461], [9.347, 2.106, 7.68], [7.524, 4.675, 6.432], [7.855, 1.893, 16.504], [7.769, 8.031, 7.761], [4.789, 10.306, 11.33], [6.704, 9.218, 7.791], [0.061, 6.663, 9.015], [8.072, 9.766, 13.284], [3.265, 4.152, 5.557], [8.193, 6.123, 6.048], [9.105, 8.671, 5.521], [1.98, 2.03, 11.537], [4.435, 8.462, 15.707], [6.598, 1.344, 10.352], [3.597, 7.807, 14.49], [9.963, 10.041, 5.834], [0.976, 9.902, 5.314], [5.645, 8.907, 6.606], [2.952, 1.328, 8.506], [6.664, 1.154, 17.352], [4.035, 3.948, 18.911], [6.341, 6.36, 11.475], [4.264, 8.807, 11.716], [0.268, 3.632, 13.398], [8.121, 1.854, 10.742], [9.396, 5.631, 9.454], [2.338, 2.895, 6.085], [7.168, 5.798, 14.958], [3.373, 6.496, 10.08], [6.801, 5.795, 10.032], [3.351, 7.867, 7.681], [0.69, 3.065, 5.953], [9.98, 10.101, 7.456], [4.397, 5.188, 6.195], [5.507, 0.246, 9.912], [6.002, 9.326, 9.264], [2.038, 7.883, 14.919], [5.934, 4.643, 5.992], [2.359, 10.478, 5.93], [3.961, 5.355, 7.764], [3.424, 9.337, 5.508], [2.252, 0.192, 7.562], [2.692, 1.472, 5.335], [4.458, 0.77, 8.77], [8.807, 7.499, 6.654], [10.143, 7.243, 7.517], [4.354, 6.725, 5.58], [9.076, 0.833, 9.833], [8.148, 3.451, 10.347], [8.63, 1.736, 12.23], [9.003, 0.622, 8.238], [7.481, 0.161, 7.808], [7.751, 6.622, 12.301], [4.111, 5.066, 22.953], [5.261, 3.316, 23.377], [7.484, 8.45, 19.088], [3.899, 3.703, 16.769], [0.36, 8.576, 19.099], [3.851, 8.514, 19.348], [10.511, 3.325, 23.381], [1.361, 10.246, 19.771], [2.088, 2.92, 17.281], [1.697, 3.169, 19.787], [2.819, 3.323, 23.328], [7.537, 3.402, 16.035], [5.581, 5.067, 21.564], [3.979, 3.181, 14.824], [8.062, 4.853, 18.494], [5.58, 8.568, 21.561], [10.507, 10.324, 23.376], [1.678, 9.587, 16.195], [8.065, 10.323, 23.327], [8.107, 8.572, 21.37], [5.582, 1.57, 21.558], [6.389, 3.229, 19.756], [2.816, 10.32, 23.324], [10.253, 4.306, 16.324], [3.351, 2.74, 12.114], [2.86, 1.575, 21.369], [0.143, 2.287, 14.396], [2.858, 8.574, 21.364], [2.883, 9.059, 17.769], [5.258, 10.319, 23.374], [5.256, 6.817, 23.376], [4.242, 1.732, 17.695], [9.132, 8.459, 16.278], [1.446, 10.325, 21.851], [2.417, 1.441, 18.929], [8.109, 5.071, 21.372], [10.507, 6.821, 23.377], [0.542, 8.024, 17.181], [8.064, 6.825, 23.327], [9.231, 1.895, 17.344], [6.699, 3.319, 21.852], [5.742, 1.398, 19.207], [1.449, 3.325, 21.853], [2.673, 5.372, 17.07], [6.699, 6.752, 19.833], [8.111, 1.574, 21.37], [6.818, 10.301, 19.77], [8.068, 3.322, 23.328], [2.374, 5.135, 19.109], [4.108, 8.568, 22.95], [9.359, 8.572, 22.955], [8.443, 5.139, 16.528], [6.695, 6.819, 21.852], [9.362, 5.071, 22.956], [2.814, 6.824, 23.32], [4.114, 1.569, 22.952], [1.659, 7.11, 19.713], [0.38, 2.395, 16.439], [6.697, 10.32, 21.851], [0.33, 8.574, 21.565], [1.431, 4.544, 14.1], [5.533, 5.099, 17.133], [0.3, 5.098, 18.78], [9.092, 9.313, 18.187], [9.362, 1.574, 22.956], [5.721, 5.087, 19.117], [0.332, 1.578, 21.565], [2.86, 5.069, 21.367], [1.444, 6.823, 21.848], [7.773, 7.174, 17.305], [4.132, 6.488, 19.302], [0.33, 5.073, 21.563], [2.326, 6.344, 12.356], [4.204, 6.31, 14.48], [5.835, 5.084, 12.422], [5.59, 8.613, 18.141], [4.901, 10.318, 16.576], [3.053, 0.272, 15.391], [7.17, 9.09, 15.668], [1.091, 6.01, 15.724], [9.371, 7.222, 19.627], [7.634, 5.172, 13.363], [9.87, 0.453, 13.358], [9.568, 6.679, 15.525], [4.134, 0.147, 19.534], [5.873, 7.065, 16.244], [10.363, 9.789, 15.242], [3.52, 4.711, 13.167], [1.716, 0.78, 12.549], [0.61, 7.424, 10.393], [9.336, 5.403, 19.683], [3.807, 1.222, 13.701], [1.173, 0.657, 17.398]]}, "run_times": ["melt and quench of 2 cells with the learned potential PET-MAD, 64 runs (165 atoms): 2,220 to 6,643 s each on 4 vCPUs (AMD EPYC, Intel Xeon).", "r²SCAN relaxation in VASP, 127 runs (165 atoms): 1,233 to 15,288 s each on 16 vCPUs (AMD EPYC, Intel Xeon).", "HSE06 single point in VASP, 4 runs (165 atoms): 1,239 to 1,842 s each on 16 vCPUs (AMD EPYC, Intel Xeon)."]}